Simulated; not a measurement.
{"formula": "Ba2AgP2", "space_group": "C2/m", "property": "band gap under pressure", "method": {"name": "r²SCAN+rVV10, from cells of slightly less and more volume with the shape and atoms relaxed, at 0 K", "program": "dft", "known_error": "In our tests of r²SCAN on nine mostly stiff crystals without moments, the gap's dE/d ln V was on average 1.0 eV from the measured one and its dE/dP 7 meV per GPa, though a soft crystal's error per GPa can be many times that."}, "caution": "The crystal's structure or ground state is in some doubt; see the notes after the results.", "structure": {"cell": {"a": 11.709, "b": 4.44, "c": 11.238, "beta": 109.41}, "sites": [["Ba", "4i", 0.0872, 0, 0.408], ["Ba", "4i", 0.2995, 0, 0.8516], ["Ag", "4i", 0.426, 0, 0.1748], ["P", "4i", 0.0401, 0, 0.9216], ["P", "4i", 0.3446, 0, 0.3568]], "relaxed_in": "r²SCAN+rVV10", "starting_structure": "a calculated one from the Alexandria database"}, "values": {"gap_slope_with_pressure_meV_per_GPa": -23.4, "gap_slope_with_log_volume_eV": 1.22, "least_direct_gap_slope_with_log_volume_eV": 1.22, "hydrostatic_bulk_modulus_GPa": 52.1}, "ground_state": {"method": "r²SCAN+rVV10", "program": "dft", "energy_above_hull_meV_per_atom": 50, "band_gap_eV": 0.09, "magnetic_order": "none"}, "notes_on_the_results": {"notes": ["With 1% less and more volume (steps of 0.01 in ln V), and the shape and atoms relaxed, the pressure changes by +0.53 and −0.51 GPa, which is a bulk modulus of 52.1 GPa. Each 1% of volume changes a by 0.36%, b by 0.30% and c by 0.32%, and the angles too.", "The r²SCAN+rVV10 gap changes by −13 meV when squeezed and by +11 meV when stretched, so dE/d ln V is 1.22 eV and dE/dP is −23.4 meV per GPa.", "The gap stays direct, so the least direct gap has nearly the same slope.", "The remaining notes are on the crystal's structure and ground state.", "In r²SCAN+rVV10, a gap as narrow as this crystal's is often half the real one, or less."]}, "run_times": {"this_property": ["r²SCAN+rVV10 relaxation in a fixed cell, 7 runs (10 atoms, 400 k-points): from 14 s (1 step) to 37 s (4 steps) on 16 vCPUs, summing to 3.3 min.", "r²SCAN+rVV10 single point with band energies, 3 runs (10 atoms, 180 k-points, bands at 236 k-points): 15 to 17 s each on 16 vCPUs (AMD EPYC), summing to 48 s.", "Together these used 65 vCPU-minutes."]}}